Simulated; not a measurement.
{"material": "amorphous SiO₂/largely crystalline HfO₂ with an oxide layer of 75% Mo and 25% Pb", "family": "dipole layers between amorphous silica and largely crystalline hafnia", "design": {"dopant": "Mo", "codopant": "Pb", "share": 25}, "added_cations_1e14_per_cm2": {"Mo": 5.44, "Pb": 1.81}, "method": "Learned potentials made this structure. NEP89 quenched the two films, and PET-MAD relaxed them, and then, with every mass set to 25 u, melted the middle of the stack at 5000 K, held it at 3200 K for 4.5 ps, cooled it to 1400 K in 9 ps and then to 100 K, and relaxed it. r²SCAN at 500 eV (PAW, Γ point, dipole correction) then relaxed it for up to 12 steps, towards 0.12 eV/Å. Atoms tagged 0 stayed where the potentials put them, and those tagged 2 moved as one body. The undoped stacks' and crystalline oxides' values were calculated beforehand in the DFT code, with the same PAW files. A threshold shift is the vacuum step of a blank, which is the same stack with a layer of HfO₂, less this stack's.", "check_against_measurements": "This method missed its check: for six elements, differences between mean shifts were 0.32 V off, where 0.25 was allowed and predicting no change gives 0.44. That supports a large change's direction, and not its size. The other quantities are unchecked. No measured shift was compared for Mo. No measured shift was compared for Pb.", "limits": "There is no silicon channel, gate metal or fixed charge, and the layer was put at the interface by hand. The potentials have no explicit long-range electrostatics. PET-MAD's energies favour large dipoles more than r²SCAN's do, so it probably exaggerates differences between layers. The slab's free faces can set its gap. The melt's height is fixed by an assumed volume for each oxide, which the added thickness mostly repeats.", "note": "This is one small glass. Its step scatters from glass to glass by 0.6 to 1.2 V, depending on the layer, so only the mean of many is a prediction. A state's shares are as the DFT code divides it among the atoms, and another division would give other shares.", "zero_of_the_shifts": "The blank only adds HfO₂ to HfO₂, which should shift nothing, yet its vacuum step lies 0.26 ± 0.05 V from that of the stack with no layer, for an unknown cause. So the zero of these shifts is unsure by about that much, and those from the blank were mostly more negative than the measured ones.", "threshold_shift_of_all_cells_V": {"mean": -0.467, "standard_error": 0.072, "cells": 124, "mean_from_the_stack_with_no_layer": -0.209}, "r2SCAN": {"vacuum_step_hafnia_less_silica_eV": -0.274, "slab_gap_eV": 2.228, "highest_filled_state_shares": {"O": 0.95, "Si": 0.0, "Hf": 0.05, "Mo": 0.0, "Pb": 0.0}, "lowest_empty_state_shares": {"O": 0.36, "Si": 0.0, "Hf": 0.03, "Mo": 0.61, "Pb": 0.0}, "threshold_shift_V": -1.416, "largest_force_left_eV_per_angstrom": 0.118, "dopants": {"Mo": {"effective_coordination_number": 3.88, "oxygen_bond_angstrom": 1.779, "share_of_its_oxygens_on_Si": 0.13, "share_of_its_oxygens_on_Hf": 0.39}, "Pb": {"effective_coordination_number": 3.6, "oxygen_bond_angstrom": 2.342, "share_of_its_oxygens_on_Si": 0.67, "share_of_its_oxygens_on_Hf": 0.0}}, "Si_O_Si_bridges": 45, "oxygens_on_one_Si": 6, "O_O_bonds": 0}, "structure_from_the_learned_potentials": {"cell_angstrom": [10.5, 10.5, 30.0], "elements": "O O O O O O O O O Si O O Si Si O Si Si Si O O O O O O O Si O O O O O Si O O O O O O O O O O Si Si Si O Si O O O Si O O O Si Si O O Si Si Si O Si O Si Si O O Si O Si Si O Hf O O O O O O O Hf Hf O O O Hf Hf O Hf O O O Hf Hf O Hf O O O Hf O O O O O O Hf O O O O Hf O O Hf O Hf Hf O O O O Hf O Hf O O O O O Hf O Hf Hf O Hf Hf O Hf O Hf O O Mo O O O O O O O O Mo O Mo O O O Mo O O O O O O Pb Mo O Mo Pb O", "tags": "1001000100101011101011011101100011011110001100100000001011101111101100002221211212211121211222111111121212112122211111221221121112222212212221221111111111111111111111111111", "positions_angstrom": [[1.906, 1.357, 10.329], [7.977, 2.748, 6.641], [0.426, 9.484, 7.223], [8.272, 0.81, 16.824], [2.584, 2.646, 5.513], [4.185, 0.449, 5.974], [9.515, 9.741, 5.036], [1.593, 5.694, 9.656], [2.039, 4.202, 7.539], [7.746, 1.691, 7.836], [0.092, 9.955, 12.282], [6.371, 1.012, 7.379], [2.804, 0.797, 9.132], [0.568, 9.525, 5.596], [5.574, 4.292, 12.544], [5.282, 4.999, 9.424], [1.205, 5.161, 11.143], [9.56, 9.828, 8.011], [6.113, 1.854, 11.672], [1.297, 8.131, 5.099], [8.494, 6.211, 9.854], [4.387, 1.221, 9.08], [8.597, 4.931, 5.399], [9.006, 8.105, 11.576], [7.466, 1.939, 9.433], [2.022, 2.261, 11.676], [0.085, 3.268, 6.011], [7.664, 5.953, 12.31], [5.585, 6.089, 10.618], [8.351, 9.051, 7.255], [9.152, 0.88, 7.841], [5.559, 10.349, 6.632], [3.558, 2.558, 12.094], [10.296, 5.787, 11.643], [2.138, 6.81, 7.275], [3.258, 9.718, 9.55], [9.817, 9.535, 9.595], [8.326, 0.304, 11.343], [1.125, 3.555, 11.304], [9.245, 4.48, 7.983], [2.243, 1.184, 7.665], [7.773, 6.522, 7.35], [8.873, 6.52, 11.386], [2.797, 8.692, 14.835], [9.147, 3.828, 6.475], [1.614, 5.299, 5.216], [5.028, 3.062, 11.637], [8.038, 7.598, 5.014], [1.598, 0.23, 5.263], [6.657, 4.666, 8.61], [1.607, 3.85, 6.021], [4.051, 5.562, 8.533], [10.165, 6.702, 6.379], [6.602, 9.758, 5.492], [7.009, 0.96, 10.665], [1.216, 6.734, 5.94], [1.392, 1.553, 12.976], [8.595, 8.35, 16.994], [4.841, 10.132, 9.221], [2.69, 1.112, 6.096], [6.045, 5.813, 12.198], [2.394, 5.606, 12.134], [9.423, 9.612, 11.187], [7.746, 5.733, 16.776], [0.691, 0.231, 13.59], [8.066, 5.465, 8.531], [4.798, 3.644, 10.141], [6.11, 10.148, 10.208], [8.619, 6.443, 5.977], [5.19, 9.317, 7.864], [2.451, 5.576, 8.287], [8.099, 9.102, 5.643], [5.488, 3.946, 23.169], [4.019, 7.446, 24.556], [2.723, 2.2, 24.932], [4.51, 7.514, 19.374], [5.165, 9.196, 24.982], [6.888, 5.768, 21.318], [6.885, 0.481, 19.443], [8.018, 3.948, 22.979], [6.915, 3.98, 19.416], [6.605, 5.696, 23.46], [1.354, 2.199, 23.457], [1.634, 2.216, 21.332], [1.63, 5.791, 21.26], [1.674, 3.926, 19.389], [1.356, 9.198, 23.454], [0.277, 9.39, 19.547], [10.417, 2.196, 24.983], [3.028, 0.496, 20.847], [7.22, 7.117, 19.123], [2.724, 9.201, 24.929], [2.722, 5.702, 24.93], [4.019, 0.446, 24.559], [8.293, 3.929, 20.871], [4.155, 2.216, 21.06], [3.044, 3.95, 20.846], [6.823, 8.98, 12.752], [6.814, 2.75, 14.898], [10.006, 7.483, 19.43], [5.576, 9.399, 19.646], [2.769, 7.448, 22.972], [1.59, 9.04, 21.167], [5.164, 5.696, 24.982], [2.153, 7.084, 18.952], [7.973, 5.699, 24.936], [6.877, 2.223, 21.314], [5.632, 2.244, 19.561], [0.238, 3.949, 23.17], [6.863, 9.068, 21.233], [0.24, 7.448, 23.169], [10.417, 9.198, 24.982], [9.27, 7.448, 24.562], [1.637, 0.486, 19.427], [9.662, 3.915, 19.333], [5.647, 5.589, 19.679], [2.684, 5.737, 16.767], [0.384, 2.241, 19.64], [4.018, 3.945, 24.56], [8.019, 0.448, 22.977], [9.38, 9.266, 21.067], [7.975, 2.2, 24.937], [8.02, 7.447, 22.978], [0.36, 5.576, 19.572], [5.959, 8.852, 17.603], [6.606, 2.198, 23.462], [9.423, 5.677, 21.091], [6.5, 10.237, 15.1], [4.131, 9.238, 21.135], [2.768, 0.448, 22.973], [5.491, 0.448, 23.17], [9.271, 0.446, 24.56], [0.24, 0.448, 23.166], [1.354, 5.699, 23.456], [3.054, 7.455, 20.906], [5.165, 2.197, 24.986], [6.607, 9.197, 23.459], [8.263, 0.517, 20.874], [5.493, 7.447, 23.169], [9.269, 3.947, 24.563], [7.974, 9.2, 24.935], [8.409, 7.439, 20.866], [2.766, 3.948, 22.975], [10.416, 5.698, 24.984], [9.404, 5.109, 16.225], [4.428, 4.0, 19.305], [9.61, 0.54, 19.305], [10.123, 5.767, 14.738], [6.642, 7.505, 15.294], [5.118, 6.221, 17.463], [9.431, 2.206, 21.147], [9.332, 3.433, 16.006], [10.145, 0.666, 14.751], [6.049, 1.576, 15.85], [2.387, 7.306, 14.153], [3.484, 6.991, 17.582], [4.173, 9.176, 14.07], [0.374, 1.979, 17.456], [3.189, 8.435, 16.427], [6.012, 8.789, 14.206], [4.184, 5.712, 21.126], [5.862, 2.188, 17.524], [5.221, 6.891, 13.071], [4.447, 1.501, 15.275], [0.206, 9.728, 17.34], [1.741, 9.828, 14.44], [3.36, 7.608, 11.959], [7.157, 7.542, 17.23], [0.092, 5.549, 17.463], [9.979, 0.696, 16.645], [1.873, 5.123, 14.417], [4.395, 0.47, 19.289]]}, "structure_after_r2SCAN": {"cell_angstrom": [10.5, 10.5, 30.0], "elements": "O O O O O O O O O Si O O Si Si O Si Si Si O O O O O O O Si O O O O O Si O O O O O O O O O O Si Si Si O Si O O O Si O O O Si Si O O Si Si Si O Si O Si Si O O Si O Si Si O Hf O O O O O O O Hf Hf O O O Hf Hf O Hf O O O Hf Hf O Hf O O O Hf O O O O O O Hf O O O O Hf O O Hf O Hf Hf O O O O Hf O Hf O O O O O Hf O Hf Hf O Hf Hf O Hf O Hf O O Mo O O O O O O O O Mo O Mo O O O Mo O O O O O O Pb Mo O Mo Pb O", "tags": "1001000100101011101011011101100011011110001100100000001011101111101100002221211212211121211222111111121212112122211111221221121112222212212221221111111111111111111111111111", "positions_angstrom": [[1.91, 1.388, 10.318], [7.977, 2.748, 6.641], [0.426, 9.484, 7.223], [8.1, 1.056, 16.682], [2.584, 2.646, 5.513], [4.185, 0.449, 5.974], [9.515, 9.741, 5.036], [1.573, 5.737, 9.631], [2.039, 4.202, 7.539], [7.746, 1.691, 7.836], [0.047, 10.012, 12.278], [6.371, 1.012, 7.379], [2.805, 0.817, 9.133], [0.568, 9.525, 5.596], [5.546, 4.347, 12.537], [5.285, 5.008, 9.425], [1.198, 5.214, 11.123], [9.56, 9.828, 8.011], [6.098, 1.89, 11.676], [1.297, 8.131, 5.099], [8.497, 6.212, 9.853], [4.384, 1.241, 9.05], [8.597, 4.931, 5.399], [8.98, 8.136, 11.564], [7.454, 1.968, 9.421], [2.0, 2.319, 11.651], [0.085, 3.268, 6.011], [7.64, 5.993, 12.309], [5.591, 6.111, 10.594], [8.351, 9.051, 7.255], [9.152, 0.88, 7.841], [5.559, 10.349, 6.632], [3.534, 2.593, 12.076], [10.285, 5.822, 11.644], [2.138, 6.81, 7.275], [3.259, 9.744, 9.547], [9.812, 9.541, 9.592], [8.316, 0.346, 11.316], [1.123, 3.608, 11.233], [9.245, 4.48, 7.983], [2.243, 1.184, 7.665], [7.773, 6.522, 7.35], [8.855, 6.547, 11.39], [2.726, 8.846, 14.738], [9.147, 3.828, 6.475], [1.614, 5.299, 5.216], [5.009, 3.103, 11.651], [8.038, 7.598, 5.014], [1.598, 0.23, 5.263], [6.657, 4.666, 8.61], [1.607, 3.85, 6.021], [4.051, 5.562, 8.533], [10.165, 6.702, 6.379], [6.602, 9.758, 5.492], [6.992, 1.001, 10.661], [1.216, 6.734, 5.94], [1.311, 1.647, 12.934], [8.463, 8.576, 16.899], [4.839, 10.156, 9.21], [2.69, 1.112, 6.096], [6.017, 5.87, 12.188], [2.384, 5.658, 12.108], [9.397, 9.643, 11.181], [7.616, 5.972, 16.649], [0.596, 0.349, 13.568], [8.066, 5.465, 8.531], [4.803, 3.655, 10.139], [6.107, 10.185, 10.188], [8.619, 6.443, 5.977], [5.19, 9.317, 7.864], [2.451, 5.576, 8.287], [8.099, 9.102, 5.643], [5.318, 4.211, 23.038], [3.849, 7.712, 24.426], [2.553, 2.465, 24.801], [4.363, 7.784, 19.25], [4.995, 9.461, 24.851], [6.729, 6.025, 21.187], [6.701, 0.752, 19.31], [7.848, 4.213, 22.848], [6.742, 4.231, 19.28], [6.435, 5.961, 23.329], [1.184, 2.465, 23.326], [1.465, 2.491, 21.197], [1.467, 6.053, 21.13], [1.5, 4.187, 19.256], [1.185, 9.463, 23.324], [0.103, 9.661, 19.439], [10.246, 2.461, 24.852], [2.856, 0.76, 20.718], [7.096, 7.342, 19.003], [2.554, 9.466, 24.798], [2.552, 5.968, 24.8], [3.848, 0.712, 24.428], [8.118, 4.197, 20.742], [3.988, 2.477, 20.926], [2.868, 4.211, 20.719], [6.753, 9.115, 12.642], [6.916, 3.065, 14.882], [9.849, 7.755, 19.326], [5.401, 9.673, 19.511], [2.598, 7.713, 22.841], [1.433, 9.297, 21.026], [4.993, 5.961, 24.851], [2.026, 7.309, 18.821], [7.803, 5.964, 24.805], [6.707, 2.489, 21.178], [5.45, 2.504, 19.425], [0.068, 4.214, 23.039], [6.704, 9.322, 21.082], [0.069, 7.714, 23.038], [10.247, 9.463, 24.851], [9.099, 7.713, 24.431], [1.451, 0.761, 19.31], [9.487, 4.192, 19.202], [5.484, 5.831, 19.559], [2.593, 5.931, 16.632], [0.209, 2.514, 19.511], [3.847, 4.211, 24.429], [7.849, 0.713, 22.847], [9.219, 9.554, 20.952], [7.805, 2.465, 24.806], [7.85, 7.712, 22.847], [0.188, 5.842, 19.461], [5.843, 9.11, 17.484], [6.436, 2.464, 23.331], [9.26, 5.94, 20.978], [6.392, 10.515, 14.927], [3.972, 9.508, 21.009], [2.598, 0.714, 22.842], [5.32, 0.714, 23.039], [9.101, 0.712, 24.43], [0.07, 0.713, 23.035], [1.184, 5.965, 23.325], [2.904, 7.718, 20.789], [4.995, 2.462, 24.856], [6.436, 9.463, 23.328], [8.085, 0.788, 20.736], [5.322, 7.712, 23.038], [9.098, 4.212, 24.433], [7.804, 9.466, 24.804], [8.261, 7.709, 20.764], [2.596, 4.214, 22.845], [10.246, 5.964, 24.854], [9.308, 5.48, 16.076], [4.248, 4.26, 19.172], [9.42, 0.806, 19.132], [10.015, 6.28, 14.654], [6.495, 7.753, 15.209], [5.014, 6.442, 17.392], [9.263, 2.466, 21.007], [9.406, 3.824, 15.727], [10.027, 0.819, 14.69], [6.035, 1.878, 15.7], [2.331, 7.457, 14.055], [3.359, 7.189, 17.483], [4.073, 9.334, 13.921], [0.19, 2.233, 17.318], [3.124, 8.636, 16.324], [5.925, 9.026, 14.098], [4.018, 5.974, 20.994], [5.679, 2.427, 17.365], [5.183, 6.974, 13.01], [4.504, 1.897, 14.946], [0.071, 9.942, 17.25], [1.644, 9.975, 14.434], [3.345, 7.663, 11.893], [7.02, 7.776, 17.152], [-0.027, 5.868, 17.352], [9.816, 0.905, 16.58], [1.682, 5.32, 14.398], [4.206, 0.727, 19.145]]}, "run_times": ["melt and quench of 2 cells with the learned potential PET-MAD, 64 runs (172 atoms): 2,298 to 9,386 s each on 4 vCPUs (AMD EPYC, Intel Xeon).", "r²SCAN relaxation, 128 runs (172 atoms): 112 to 1,208 s each on 16 vCPUs (AMD EPYC, Intel Xeon).", "HSE06 single point, 4 runs (172 atoms): 526 to 946 s each on 16 vCPUs (AMD EPYC, Intel Xeon)."]}